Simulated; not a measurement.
{"formula": "CaY", "space_group": "P3m1", "property": "orbital make-up of the electronic states", "method": {"name": "r²SCAN, with Löwdin's projections of the states", "program": "our DFT code", "known_error": "In our tests on 61 crystals, our DFT code and VASP agreed within 0.05 eV on a centre and 1 point on a share nine times in ten, but another choice of orbitals often changes a share by 10 to 60% of itself, and typically moves a centre by 0.1 eV, or by 0.3 for an early metal's d and 0.7 for a metal's p."}, "notes": ["Our DFT code projects the states on free atoms' orbitals, made orthogonal by Löwdin's method, and our own script averages over energy, so counts and shares are approximate.", "A shell's centre is the mean energy of the middle 80% of its filled states, over all its element's atoms, and its marks are the means around their 10% and 90% points. Its count includes its share of the bonds, so a formally empty shell has one too.", "Energies are from the Fermi level, and states are counted down to −17 eV. A shell may have gaps between its marks, so its centre is a mean and needn't be a level. Weight in a distant band can pull a mark far out, and the centre too.", "Densities of states are of both spins, and are converged to about 5%, except beside narrow peaks and in dips. Those at the Fermi level are averaged over about 0.1 eV, so beside a steep edge they take in its tail.", "The rest of the states lies in shells that aren't named, such as most elements' outer s, or in no orbital, as between the atoms. Most metals' empty p shells aren't projected on, so their neighbours' counts and shares take in part of that weight.", "The empty d shell of Ca is projected on for the shares, and not for the counts.", "The d shells of Ca and Y are wide enough to take in part of the neighbours' states, so their weight in the filled states and at the Fermi level can be too high.", "The remaining notes are on the crystal's structure and ground state.", "r²SCAN can give a metal moments that are too large, or that the real one lacks, and can choose the wrong order."], "caution": "The crystal's structure or ground state is in some doubt; see the notes after the results.", "values": {"filled_shells": {"Y 4d": {"electrons_per_atom": 2.1, "centre_eV": -0.88, "lower_mark_eV": -1.9, "upper_mark_eV": -0.2}}, "states_at_the_fermi_level_per_eV_per_atom": 0.59, "mean_states_per_eV_per_atom_in_ranges_from_the_fermi_level": {"−1.5 to 0 eV": 1.02, "−0.3 to 0 eV": 1.08, "0 to 0.3 eV": 0.92, "0 to 1.5 eV": 1.37}, "shares_at_the_fermi_level_percent": {"Y 4d": 55, "Ca 3d": 29, "the rest": 16}, "states_at_the_fermi_level_per_eV_per_atom_of_its_element": {"Ca 3d": 0.34, "Y 4d": 0.65}}, "structure": {"cell": {"a": 3.738, "c": 12.494}, "sites": [["Ca", "1a", 0, 0, 0], ["Ca", "1b", "1/3", "2/3", 0.2687], ["Y", "1a", 0, 0, 0.5237], ["Y", "1c", "2/3", "1/3", 0.7485]], "relaxed_in": "r²SCAN", "starting_structure": "a calculated one from the Alexandria database"}, "ground_state": {"method": "r²SCAN", "program": "our DFT code", "energy_above_hull_meV_per_atom": 58, "magnetic_order": "antiferromagnetic", "kind_of_order_is_decided_in_this_method": false}, "notes_on_the_results": {"notes": ["Within 1.5 eV of the Fermi level the density of states, per eV and atom and averaged over about 0.1 eV, is highest (1.96) at the upper end of that range. Within 1.5 eV of the Fermi level it is lowest (0.58) at +0.05 eV.", "The remaining notes are on the crystal's structure and ground state.", "Another structure of this formula, one from Alexandria in space group R-3m, lies 13 meV per atom below the crystal.", "The magnetic order is undecided, since the lowest states are too close to rank with confidence."]}, "run_times": {"this_property": ["Our DFT code, r²SCAN single point with density of states, 4 runs (8 atoms, 363 k-points, 1,200-point k-mesh for the density of states, spin-polarised): 1.7 to 3.5 min each on 16 vCPUs (Intel Xeon), summing to 9.9 min.", "Of these, the runs added for the analysis of the shells (methods run: r²SCAN) used 75 vCPU-minutes.", "Of these, the runs added for the analysis of the Fermi level (methods run: r²SCAN) used 83 vCPU-minutes.", "A calculation may also rest on runs that weren't added for it."]}}